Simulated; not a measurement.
{"formula": "Sn3TeSe8", "space_group": "R-3m", "property": "point defect", "of": {"defect": "Sn vacancy"}, "method": {"name": "HSE06 supercell at one k-point, with the atoms held where r²SCAN+rVV10 left them after a search in PBEsol, and corrected for its size", "program": "VASP 6.6.1, with our DFT code for the band gap and the permittivities, and pydefect 0.10.1 for the correction", "known_error": "This sort of defect wasn't checked systematically, but donors' levels deeper than 0.1 eV were 0.3 eV from measured ones on average, and anion vacancies' 0.5 eV; those tests had no host whose gap r²SCAN closes."}, "notes": ["At a charge of −2 or above, the vacancy's holes can bond the anions around it in many ways. So further starting structures brought those anions together, or moved one towards the empty site. The most promising new structures, if any, were also relaxed in r²SCAN+rVV10, and count where it finds them clearly lower. A still lower one isn't ruled out.", "A shallow level's depth isn't the hybrid's own, since the model takes its mass and permittivity from the study in r²SCAN."], "caution": "Some of these results are doubtful; see the notes after them.", "structure": {"cell": {"a": 7.705, "c": 18.905}, "sites": [["Sn", "9d", 0.5, 0, 0.5], ["Te", "3b", 0, 0, 0.5], ["Se", "6c", 0, 0, 0.2492], ["Se", "18h", 0.1618, 0.8382, 0.0815]], "relaxed_in": "r²SCAN+rVV10", "starting_structure": "a calculated one from the Alexandria database"}, "values": {"host_band_gap_eV": 0.3, "stable_charges": [2, 1, 0], "transition_levels": [{"charges": "+2/+1", "above_valence_band_eV": 0.26, "below_conduction_band_eV": 0.05, "kind": "shallow donor"}, {"charges": "+1/0", "above_valence_band_eV": 0.29, "below_conduction_band_eV": 0.01, "kind": "shallow donor"}]}, "ground_state": {"method": "r²SCAN+rVV10", "program": "our DFT code", "energy_above_hull_meV_per_atom": 14, "magnetic_order": "none"}, "notes_on_the_results": {"notes": ["Charges from +2 to −4 were calculated, in a supercell of 48 atoms whose images lie 10.9 Å apart. There, at one mean-value k-point, away from Γ, VASP relaxed 58 defect structures with PBEsol, and then, with r²SCAN+rVV10, the best at each charge that the defect held. A relaxation stops, often at its first step in the second functional, once it is predicted to gain under 4 meV more in the first or 8 meV in the second, and that gain is counted. One that runs out of steps may have up to 50 meV left. The size correction (after Kumagai and Oba) uses a static permittivity of 7 to 35 by axis, from our DFT code's perturbation theory with r²SCAN. That functional gives this crystal next to no gap, so the permittivity is a rough one, from a coarse k-mesh that avoids the points of high symmetry. Of two sites it is on the one that is lowest at a charge of −4, by 0.06 eV in PBEsol. Its other charges were started only there, and on another site its levels may differ.", "VASP then ran HSE06 on three of the defect's structures and on the perfect cell, with the atoms held. Those are the states that were stable in r²SCAN or might become so, and the hybrid hasn't tested any other charge. The valence-band top is the perfect cell's highest level, moved by r²SCAN's step from its k-point to the true top, and the gap of 0.3 eV is HSE06's by our DFT code. Spin–orbit coupling is left out, and may narrow that gap by up to a few tenths of an eV.", "As the Fermi level rises through the gap, the defect's charge goes from +2 to +1, then 0. (+2/+1) is shallow: no deeper state of its electron was found, and a hydrogen-like model with a calculated band mass of 0.37 free-electron masses binds it by roughly 0.048 eV. (+1/0) is shallow: no deeper state of its electron was found, and a hydrogen-like model with a calculated band mass of 0.37 free-electron masses binds it by roughly 0.012 eV. No negative state was found to be stable in the gap.", "Counting from the valence-band top, the study from r²SCAN+rVV10's energies, in the same gap, has (+2/0) at 0.16 eV.", "At a charge of +2, one Se atom nearby moves 2.9 Å, into the empty site, and then has 5 Se at 2.37 to 2.77 Å.", "At a charge of +2 it has in effect become Se on Sn's site beside a vacancy of Se. No barrier to that change was calculated, so a plain vacancy may persist, with other levels. With so narrow a gap in r²SCAN the bands are far from parabolic, so the band mass is rough, and so is a shallow level's depth. Only the nearest neighbours are listed, so longer bonds may be left out.", "In r²SCAN+rVV10 the crystal's bands meet or nearly do, so its step to the valence-band top is rough.", "The remaining notes are on the crystal's structure and ground state.", "The crystal's relaxation began in space group C2/m with 12 atoms in the primitive cell, and ended within 0.03 Å of the higher symmetry of space group R-3m.", "The ground state's bands, in r²SCAN+rVV10, touch or overlap only slightly, and that functional can close a real gap."]}, "run_times": {"this_property": ["Our DFT code, r²SCAN single point, 2 runs (12 atoms): 13 s (3×3×3 k-mesh) and 33 s (5×5×5 k-mesh) on 4 vCPUs (Intel Xeon).", "Our DFT code, r²SCAN single point (12 atoms, 300 k-points): 24 s on 16 vCPUs (Intel Xeon).", "Our DFT code, r²SCAN single point with band energies, 3 runs (12 atoms, 5×5×5 k-mesh): from 11 s (bands at 30 k-points) to 26 s (bands at 240 k-points) on 16 vCPUs (Intel Xeon), summing to 50 s.", "Our DFT code, r²SCAN single point with band energies (12 atoms, 4×4×4 k-mesh, bands at 4 k-points): 20 s on 4 vCPUs (Intel Xeon).", "Our DFT code, HSE06 single point with band energies (12 atoms, 48 k-points, bands at 2 k-points): 3.5 min on 16 vCPUs (Intel Xeon).", "Our DFT code, r²SCAN DFPT permittivity and Born charges with their ground state (12 atoms, 3×3×3 k-mesh): 4.4 min on 16 vCPUs (Intel Xeon).", "Our DFT code, r²SCAN DFPT Γ-point phonons with their ground state (12 atoms, 3×3×3 k-mesh): 14 min on 16 vCPUs (Intel Xeon).", "pydefect, finite-size charge corrections, 54 runs: 2 to 4 s each on 4 vCPUs, summing to 2.2 min.", "Its runs, timed or not, include those on the perfect crystal, and the semilocal search for the defect's structures."]}}